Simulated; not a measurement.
{"formula": "Co2NiInN", "space_group": "P4/mmm", "property": "electric field gradients and quadrupole couplings", "method": {"name": "r²SCAN", "program": "our DFT code", "known_error": "In our tests on 74 crystals, none a known magnet or with a U, 83 quadrupole couplings lay typically 10% from the measured ones, but small ones can be far off, and in four salts with nearly degenerate d orbitals Fe's Mössbauer splittings were mostly 1.6 to 3 times too large."}, "notes": ["The gradients are for atoms at rest. Vzz is the tensor's principal value of largest size. A coupling is the size of eQVzz/h, for the isotope's tabulated quadrupole moment Q (Stone, IAEA, INDC(NDS)-0833, 2021).", "Spin–orbit coupling is left out, which can move the gradients at and beside In. In our tests it moved some heavy elements' by next to nothing, and Bi's in Bi₂Se₃ by over half.", "The gradient at Ni is less sure than the known error says. In our repeats of gradients over 0.3 × 10²¹ V/m² that passed our other checks, our DFT code's and VASP's sizes differed by over a quarter at 17 of 48 sites of Ni and 12 of 44 of Ir, against 4% of all others.", "The gradients are those of the magnetic state, whose order, uneven filling of the orbitals or slight distortion can give a site a gradient or an asymmetry that the structure's symmetry forbids. Where it makes a site's atoms differ, the largest is given. An NQR line leaves out the hyperfine field of that order, which would split it.", "The remaining notes are on the crystal's structure and ground state.", "r²SCAN can give a metal moments that are too large, or that the real one lacks, and can choose the wrong order.", "r²SCAN puts the magnetic metals Cr, Fe and Co too low in energy beside many of their compounds, so this crystal's energy above the hull may be too high."], "caution": "Some of these results are doubtful; see the notes after them.", "structure": {"cell": {"a": 3.795, "c": 3.9}, "sites": [["Co", "2e", 0, 0.5, 0.5], ["Ni", "1a", 0, 0, 0], ["In", "1c", 0.5, 0.5, 0], ["N", "1b", 0, 0, 0.5]], "relaxed_in": "r²SCAN", "starting_structure": "a calculated one from the Alexandria database"}, "values": {"sites": {"Co": {"Vzz_1e21_V_per_m2": 1.7, "asymmetry": 0.79, "isotope": "59Co", "quadrupole_coupling_size_MHz": 17.2, "highest_NQR_line_MHz": 3.45}, "Ni": {"Vzz_1e21_V_per_m2": 3.75, "asymmetry": 0.0, "isotope": "61Ni", "quadrupole_coupling_size_MHz": 14.7, "highest_NQR_line_MHz": 7.34}, "In": {"Vzz_1e21_V_per_m2": -0.8, "asymmetry": 0.0, "Vzz_axis": "along c", "isotope": "115In", "quadrupole_coupling_size_MHz": 15.0, "highest_NQR_line_MHz": 2.49}, "N": {"Vzz_1e21_V_per_m2": 2.0, "asymmetry": 0.0, "isotope": "14N", "quadrupole_coupling_size_MHz": 0.988, "highest_NQR_line_MHz": 0.741}}}, "ground_state": {"method": "r²SCAN", "program": "our DFT code", "energy_above_hull_meV_per_atom": 71, "magnetic_order": "ferromagnetic"}, "notes_on_the_results": {"notes": ["By Löwdin's projections, In's p orbital along the axis of Vzz holds 0.85 electrons, and the two across it 0.84 each on average. These counts move charge from anions to cations, so they compare only between sites with like neighbours, and to about 0.03 electron. In our tests an imbalance of under 0.2 electron followed the gradient poorly.", "At Co, Ni and N, a coarser mesh of k-points may change the gradient by up to a quarter, or by 0.04 × 10²¹ V/m² where it is small."]}, "run_times": {"this_property": ["Our DFT code, r²SCAN single point with electric field gradients (5 atoms, 6,750 k-points, spin-polarised): 55 s on 16 vCPUs (AMD EPYC).", "Our DFT code, r²SCAN single point with electric field gradients (5 atoms, 3,168 k-points, spin-polarised): 75 s on 4 vCPUs (AMD EPYC).", "Our DFT code, r²SCAN single point (5 atoms, 1,568 k-points, spin-polarised): 53 s on 4 vCPUs (AMD EPYC).", "Together these used 23 vCPU-minutes."]}}